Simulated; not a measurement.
{"formula": "SrCoN3", "space_group": "C2/m", "property": "effective masses", "method": {"name": "r²SCAN without spin–orbit coupling or phonons, as the bare bands' conductivity masses, averaged over each edge's carriers at 300 K", "program": "The DFT code and BoltzTraP2 26.3.1", "known_error": "We have no test on magnets or on bands as narrow as its electrons', whose masses depend strongly on the functional, and whose real carriers often hop as small polarons."}, "notes": ["A carrier's mass is the harmonic mean over directions.", "The distance to the next band is the least at one k-point, among the states within 0.1 eV of the edge.", "The masses are averaged over magnetic domains.", "The moments are held in their order, which a real crystal may have lost at 300 K. Another order, even of nearly the same energy, can halve or double a heavy mass.", "The remaining notes are on the crystal's structure and ground state.", "r²SCAN can choose the wrong magnetic order, or give one to a crystal that really has none."], "caution": "Some of these results are doubtful; see the notes after them.", "structure": {"cell": {"a": 11.33, "b": 4.002, "c": 7.525, "beta": 103.29}, "sites": [["Sr", "4i", 0.1776, 0, 0.2886], ["Co", "4i", 0.4613, 0, 0.3533], ["N", "4i", 0.3534, 0, 0.971], ["N", "4i", 0.3786, 0, 0.5331], ["N", "4i", 0.3968, 0, 0.127]], "relaxed_in": "r²SCAN", "starting_structure": "a calculated one from the Alexandria database"}, "values": {"electron_mass_mₑ": 6.3, "electron_masses_by_direction_mₑ": {"at 7° from a": 3.2, "along b": 8.5, "at 7° from the normal to the ab plane": 24}, "electron_density_of_states_mass_mₑ": 7.3, "effective_density_of_conduction_states_at_300_K_per_cm3": 4.9e+20, "distance_to_the_next_conduction_band_of_its_spin_eV": 0.01, "hole_mass_mₑ": 1.2, "hole_masses_by_direction_mₑ": {"at 5° from c": 0.47, "at 5° from the normal to the bc plane": 5.2, "along b": 7.4}, "hole_density_of_states_mass_mₑ": 4.4, "effective_density_of_valence_states_at_300_K_per_cm3": 2.3e+20, "distance_to_the_next_valence_band_of_its_spin_eV": 0.0}, "ground_state": {"method": "r²SCAN", "program": "dft", "energy_above_hull_meV_per_atom": 0, "magnetic_order": "antiferromagnetic"}, "notes_on_the_results": {"notes": ["The gap of these bands, 0.52 eV, is well under HSE06's, 1.90, but HSE06 can overstate the gaps of such compounds, so either may be the nearer.", "The real crystal may be a metal, without these band edges.", "The magnetic cell is twice as large as the crystal's primitive cell. That folds the bands, so the next band can be the same one, brought from another wavevector.", "The remaining notes are on the crystal's structure and ground state.", "Without a U, the gap in r²SCAN of a compound with moments on an open d shell can be several times too narrow."]}, "run_times": {"this_property": ["r²SCAN single point with band energies, 6 runs (20 atoms, 140 k-points, spin-polarised): from 26 s (bands at 2 k-points) to 76 s (bands at 320 k-points) on 16 vCPUs (AMD EPYC), summing to 4.8 min.", "BoltzTraP2, band interpolation and Boltzmann transport (20 atoms, 8 bands, 608 irreducible k-points): 7 s on 4 vCPUs (AMD EPYC).", "Together these used 78 vCPU-minutes."]}}